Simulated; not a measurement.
{"formula": "YRu4P12", "space_group": "Im-3", "property": "surface energy and work function", "of": {"face": "(2 1 1)", "terminations": ["P, with YRu2 at 0.24 Å beneath it as cut", "P, with P at 0.23 Å, P at 0.70 Å, P at 0.94 Å and Ru2P2 at 1.17 Å beneath it as cut"]}, "method": {"name": "r²SCAN on a slab", "program": "dft", "known_error": "In our r²SCAN tests, work functions were 0.2 eV too low on average and up to 0.7 (37 faces of 16 crystals), and five elements' mean surface energies within 21% of measurement; compounds' are untested."}, "notes": ["The surface stress is rough: in our test on one face of a metal, it went from 0.8 to 1.9 N/m with the mesh and the thickness.", "The cut breaks 10.1 Ru–P (2.35 Å), 6.3 Y–P (3.10 Å) and 5.0 P–P (2.30 Å) bonds per nm², for the two new faces together.", "The slab's two sides differ, so its energy and stress are their means, and any pair of numbers is in the order of the terminations.", "The slab is bare and stoichiometric. A learned potential (PET-OMat) chose its cut and starting positions, from which r²SCAN relaxed it, with its middle held. A reconstruction may have been missed, and no other thickness was tried."], "structure": {"cell": {"a": 8.051}, "sites": [["Y", "2a", 0, 0, 0], ["Ru", "8c", 0.25, 0.25, 0.25], ["P", "24g", 0, 0.1426, 0.357]], "relaxed_in": "r²SCAN", "starting_structure": "a calculated one from the Materials Cloud three-dimensional crystals database, as copied in the data set Massive Atomic Diversity", "slab": {"atoms": 68, "thickness_A": 13.1, "surface_cell": {"a": 6.97, "b": 11.39, "gamma": 90.0}}}, "values": {"mean_surface_energy_J_per_m2": 1.65, "work_function_eV": [4.16, 5.01], "mean_tensile_surface_stress_averaged_over_directions_N_per_m": -0.1, "outer_atoms_move_out_from_slab_middle_A": [{"P": -0.05}, {"P": -0.35}]}, "ground_state": {"method": "r²SCAN", "program": "dft", "energy_above_hull_meV_per_atom": 50, "magnetic_order": "none"}, "notes_on_the_results": {"notes": ["Relaxing forms new P–P bonds of 2.47 Å in place of severed ones.", "Another cut of this face gives 1.64 J/m², as the mean of its two sides."]}, "run_times": {"this_property": ["The learned potential PET-OMat, first guess at the structure, which DFT may not use (17 atoms): 8 s on 4 vCPUs (Intel Xeon).", "The learned potential PET-OMat, screening and relaxations of candidate slabs, 4 runs: from 63 s (at most 112 atoms, 1 face) to 3.3 min (at most 112 atoms, 7 faces) on 16 vCPUs, summing to 8.9 min.", "r²SCAN relaxation in a fixed cell, 5 runs (cell with vacuum): from 44 s (51 atoms, 25 k-points, 6 steps) to 3.8 min (68 atoms, 24 k-points, 9 steps) on 16 vCPUs (AMD EPYC), summing to 11 min.", "r²SCAN single point, 9 runs: from 38 s (17 atoms, 768 k-points) to 2.7 min (68 atoms, 40 k-points, cell with vacuum) on 16 vCPUs (AMD EPYC), summing to 14 min.", "Together these used 9.0 vCPU-hours.", "These runs were for 5 cuts of its faces together."]}}